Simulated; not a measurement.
{"formula": "LaNiO2", "space_group": "P4/mmm", "property": "relaxed structure and ground state", "method": {"name": "PBEsol", "program": "dft", "in_general": "The crystal is relaxed with density functional theory in a plane-wave PAW code, using PBEsol, a GGA functional, with spin. DFT starts from a learned potential's guess (PET-MAD or PET-OMat) where that lies near the starting structure, and from the starting structure too where the guess goes far. A few collinear magnetic orders are tried wherever a moment survives, and the relaxation keeps the starting symmetry unless such an order lowers it. All this is at 0 K, for perfectly ordered crystals, without zero-point energy, spin–orbit coupling, a Hubbard U or long-range dispersion forces.", "caveats": ["The ground state's runs didn't search the filling of the open d or f shell, so a state of lower energy, perhaps with a gap, may have been missed."]}, "values": {"volume_Å3_per_atom": 12.69, "density_g_per_cm3": 7.51, "formation_energy_eV_per_atom": -2.239, "band_gap_eV": 0.0, "magnetic_order": "antiferromagnetic", "net_spin_moment_μB_per_formula_unit": 0.0, "largest_atomic_spin_moment_μB": 0.58}, "structure": {"cell": {"a": 3.896, "c": 3.345}, "sites": [["La", "1a", 0, 0, 0], ["Ni", "1d", 0.5, 0.5, 0.5], ["O", "2e", 0, 0.5, 0.5]], "relaxed_in": "PBEsol", "starting_structure": "a calculated one from the Materials Project", "before_relaxation": {"space_group": "P4/mmm", "cell": {"a": 4.002, "c": 3.339}, "sites": [["La", "1a", 0, 0, 0], ["Ni", "1d", 0.5, 0.5, 0.5], ["O", "2e", 0, 0.5, 0.5]]}}, "notes_on_the_results": {"notes": ["Relaxed LaNiO₂: space group P4/mmm, 4 atoms in the primitive cell, 12.69 Å³ per atom, 7.51 g/cm³", "Neighbours: La has 8 O at 2.57 Å and 8 Ni at 3.22 Å [LaO₈ cube]. Ni has 4 O at 1.95 Å and 8 La at 3.22 Å. O has 2 Ni at 1.95 Å (180° apart) and 4 La at 2.57 Å. The shortest La–La distance is 3.35 Å and Ni–Ni 3.35 Å.", "Formation energy: −2.239 eV per atom, from double hcp La (space group P6_3/mmc), ferromagnetic fcc Ni (space group Fm-3m) and O₂ molecules.", "Magnetism: antiferromagnetic, with no net moment. Spins are opposed in all of the Ni–Ni pairs at 3.35 Å and in all at 3.90 Å. The spins form alternating (111) layers, 2.1 Å apart. The pairs that O bridges at over 140° are Ni–O–Ni at 3.90 Å (180°), all opposed. The moments within atomic spheres, whose radii are about 0.4 of each atom's shortest bond and so grow with it, are Ni ±0.58 μB.", "This is the lowest state found from eight collinear starts. On the structure relaxed from parallel spins, rougher runs with fewer k-points give the states these energies in meV per Ni, by the share of Ni–Ni pairs that are opposed: this order (all at 3.35 Å and all at 3.88 Å), −28; none at 3.35 Å and all at 3.88 Å, −20; parallel (0.2 μB on Ni), 0; all at 3.35 Å and none at 3.88 Å (0.3 μB on Ni), +8.0. With each relaxed and with the full k-points, this state lies 32 meV per Ni below parallel spins.", "Band gap (PBEsol): none, as the valence and conduction bands overlap, by at least 0.48 eV. The density of states at the Fermi level, averaged over about 0.1 eV, is 0.18 per eV per atom."]}, "run_times": {"this_calculation": ["PBEsol single point, 12 runs: from 3 s (4 atoms, 360 k-points, light settings) to 8 s (8 atoms, 192 k-points, spin-polarised, light settings) on 4 vCPUs, summing to 58 s.", "PBEsol relaxation, 3 runs (spin-polarised): from 13 s (4 atoms, 700 k-points, 5 steps) to 22 s (4 atoms, 686 k-points, 6 steps) on 4 vCPUs (Intel Xeon), summing to 54 s.", "PBEsol relaxation, 3 runs (4 atoms, 4,032 k-points, spin-polarised): from 12 s (4 steps) to 15 s (5 steps) on 16 vCPUs, summing to 41 s.", "PBEsol single point with band energies, 2 runs (8 atoms, 10×10×10 k-mesh, spin-polarised): 11 s (bands at 194 k-points) and 11 s (bands at 641 k-points) on 16 vCPUs (AMD EPYC).", "PBEsol single point with band energies, 2 runs (8 atoms, 10×10×10 k-mesh, spin-polarised): 16 s (bands at 20 k-points) and 17 s (bands at 15 k-points) on 4 vCPUs (Intel Xeon).", "Together these used 26 vCPU-minutes."]}}